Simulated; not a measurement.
{"formula": "BaSrNp2O6", "space_group": "Cmmm", "property": "magnetic ground state among collinear orders", "method": {"name": "r²SCAN", "program": "dft", "known_error": "On compounds of Ce, Yb and the actinides in our tests, it told rightly whether a magnet has a net moment or is an antiferromagnet in 29 of 41, and gave moments to 30 of 43 that have no magnetic order."}, "notes": ["The moments are spins alone, and a site's is that within a sphere whose radius is about 0.4 of its atom's shortest bond.", "The values with spin–orbit coupling rest on a further run, with no atom moved and the spins started along c. All the others leave it out. A small change in an actinide's spin doesn't show that the coupling matters little.", "A partly filled 5f shell has several states in r²SCAN, and a calculation can end in one that is up to 0.1 eV per atom above the lowest, with another gap and another ranking of the magnetic orders.", "The moments on neptunium are the spins alone, without the orbital moment, which opposes the spin and is usually as large or larger. The real moments on neptunium, and their order, may be quite different, or they may vanish.", "r²SCAN puts the filled 5f levels of neptunium too high and the empty ones too low, so the real gap may be much wider than r²SCAN's, as it was by 1.5 to 2 eV in our tests of three dioxides.", "With spin–orbit coupling a gap in r²SCAN is usually too narrow, so it needn't be nearer the real one than the gap without."], "caution": "Some of these results are doubtful; see the notes after them.", "structure": {"cell": {"a": 8.621, "b": 8.673, "c": 4.452}, "sites": [["Ba", "2a", 0, 0, 0], ["Sr", "2b", 0.5, 0, 0], ["Np", "4f", 0.25, 0.25, 0.5], ["O", "4e", 0.25, 0.25, 0], ["O", "4h", 0.3193, 0, 0.5], ["O", "4j", 0, 0.1865, 0.5]], "relaxed_in": "r²SCAN", "starting_structure": "a calculated one, made by putting other elements into a structure from the Materials Project or the Crystallography Open Database and relaxing it with the learned potential PET-OMat"}, "values": {"magnetic_order": "antiferromagnetic", "kind_of_order_is_decided_in_this_method": false, "net_moment_μB_per_formula_unit": 0.0, "site_moments_μB": {"Np": [2.57, -2.57]}, "with_spin_orbit": {"sizes_of_spin_moments_μB": {"Np": 2.44}}, "without_it_on_the_same_k_points": {"sizes_of_spin_moments_μB": {"Np": 2.57}}, "list_of_orders_from_another_structure_or_filling": [{"order": "the ground state's order (spins opposed in all of the Np–Np pairs at 4.28 Å, none at 4.32 Å and none at 4.48 Å)", "energy_meV_per_magnetic_atom": -230}, {"order": "spins opposed in none of the Np–Np pairs at 4.28 Å, all at 4.32 Å and none at 4.48 Å", "energy_meV_per_magnetic_atom": -229}, {"order": "spins opposed in all of the Np–Np pairs at 4.28 Å, all at 4.32 Å and none at 4.48 Å", "energy_meV_per_magnetic_atom": -0.9}, {"order": "parallel spins", "energy_meV_per_magnetic_atom": 0}, {"order": "spins opposed in all of the Np–Np pairs at 4.28 Å, all at 4.32 Å and all at 4.48 Å", "energy_meV_per_magnetic_atom": 6.3}]}, "ground_state": {"method": "r²SCAN", "program": "dft", "energy_above_hull_meV_per_atom": 49}, "notes_on_the_results": {"notes": ["By their coarse meshes of k-points, the list's energies can be several meV off.", "The runs in the list of orders had another structure, spin state or filling of the orbitals than the ground state, so their energies don't measure the coupling of its spins.", "Spins are opposed in all of the Np–Np pairs at 4.31 Å and in none at 4.34 Å. The spins form alternating (100) layers, 4.3 Å apart. The pairs that O bridges at over 140° are Np–O–Np at 4.31 Å (151°), all opposed; and Np–O–Np at 4.34 Å (149°) and 4.45 Å (180°), all parallel.", "This is the lowest state found from nine collinear starts. The list's distances and energies, per Np, are from rougher runs with fewer k-points, on the structure relaxed from parallel spins. With the two compared states relaxed and with the full k-points, this state lies 233 meV per Np below parallel spins. The list leaves out further states, from +7.5 up.", "Its orders lie further apart than couplings of spins could put them, mostly by their fillings of the 5f orbitals, so the order is in doubt."]}}